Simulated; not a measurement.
{"formula": "Sr2CaP4", "space_group": "Fdd2", "property": "lattice thermal conductivity", "of": {"temperature_K": 600}, "method": {"name": "the phonons' Boltzmann equation with three-phonon, four-phonon and isotope scattering, and wave-like tunnelling between branches, on forces from r²SCAN+rVV10", "program": "The DFT code, phono3py 4.13 and FourPhonon 1.3, with our own scripts for the force constants", "known_error": "In our test of r²SCAN near 300 K on 7 crystals with such strongly damped phonons, it was typically a factor of 1.4 from the measured value, and mostly too low."}, "notes": ["Sr and Ca are ordered here on sites with like surroundings, over which a real sample may mix them at random. The conductivity is the ordered model's. Scattering by disorder is left out, so the disordered alloy's may be several times lower, above all where it mixes unlike masses.", "The conductivity is a mean over directions, for the perfect lattice as it is at 0 K, whether or not that survives to this temperature.", "The force constants were fitted to the forces in 100 randomly displaced supercells, with Born charges found by perturbation theory with r²SCAN.", "The strongest bonds set the cubic forces' share, which says little of a loosely held atom.", "The carriers' medians are weighted by the heat that each mode carries, and that of the free path needn't be the product of the other two. These medians follow whichever modes still carry the heat, so more scattering can raise them.", "Branches are counted from the lowest at each wavevector.", "The phonons' mesh has 660 wavevectors, and a listed mode's share of the heat is that of all its equivalent wavevectors together. The modes nearest Γ also stand for the longer waves that the mesh misses, so their shares, and those of the lowest frequencies, depend on the mesh. The four-phonon rates are sampled at random, so the lifetime and share of a mode that is scattered mostly that way can be far off.", "Tunnelling between branches is in the conductivity, and is left out of the shares of the heat and of the medians.", "An element's sites are numbered in the order in which the structure lists them.", "Wavevectors q are in the reciprocal axes of the conventional cell."], "caution": "Some of these results are doubtful; see the notes after them.", "values": {"conductivity_W_per_m_K": 1.2, "conductivity_by_axis_W_per_m_K": {"a": 1.2, "b": 0.95, "c": 1.3}, "isotopically_pure_conductivity_W_per_m_K": 1.2, "conductivity_in_100_nm_grains_W_per_m_K": 0.91, "conductivity_by_axis_within_one_100_nm_grain_W_per_m_K": {"a": 0.97, "b": 0.78, "c": 0.99}, "frequency_below_which_heat_is_carried_in_100_nm_grains_cm-1": {"50%": 48, "90%": 114}, "percent_of_heat_by_the_lowest_three_branches_in_100_nm_grains": 78, "lattice_thermal_diffusivity_mm2_per_s": 0.71, "isochoric_heat_capacity_MJ_per_m3_K": 1.64, "heat_carriers": {"median_free_path_nm": 23, "median_speed_km_per_s": 2.9, "median_lifetime_ps": 6.6, "percent_of_heat_capacity_that_carries_half_the_heat": 0.38}, "frequency_below_which_heat_is_carried_cm-1": {"50%": 40, "90%": 102}, "percent_of_heat_by_frequency_cm-1": {"0 to 20": 10, "20 to 40": 40, "40 to 60": 24, "60 to 80": 10, "80 to 100": 4, "100 to 120": 4, "120 to 140": 3, "over 140": 4}, "percent_of_heat_by_branch": {"1": 25, "2": 30, "3": 29, "4": 3, "5": 1, "6": 1, "7 to 42": 12}, "modes_that_carry_the_most_heat": [{"branch": 3, "at": "q = (1/5, 0, 0)", "equivalent_wavevectors": 2, "frequency_cm-1": 25, "speed_km_per_s": 5.4, "lifetime_ps": 33, "percent_of_heat": 5.3}, {"branch": 3, "at": "q = (1/5, 0, 1/11)", "equivalent_wavevectors": 4, "frequency_cm-1": 37, "speed_km_per_s": 5.0, "lifetime_ps": 12, "percent_of_heat": 3.5}, {"branch": 3, "at": "q = (0, 0, 1/11)", "equivalent_wavevectors": 2, "frequency_cm-1": 29, "speed_km_per_s": 5.3, "lifetime_ps": 17, "percent_of_heat": 3.2}, {"branch": 1, "at": "q = (0, 1/3, 0)", "equivalent_wavevectors": 2, "frequency_cm-1": 20, "speed_km_per_s": 3.0, "lifetime_ps": 37, "percent_of_heat": 2.9}, {"branch": 2, "at": "q = (0, 0, 1/11)", "equivalent_wavevectors": 2, "frequency_cm-1": 17, "speed_km_per_s": 3.1, "lifetime_ps": 43, "percent_of_heat": 2.9}, {"branch": 3, "at": "q = (0, 1/3, 1/11)", "equivalent_wavevectors": 4, "frequency_cm-1": 43, "speed_km_per_s": 5.0, "lifetime_ps": 8.7, "percent_of_heat": 2.9}, {"branch": 2, "at": "q = (1/5, 0, 1/11)", "equivalent_wavevectors": 4, "frequency_cm-1": 23, "speed_km_per_s": 3.1, "lifetime_ps": 25, "percent_of_heat": 2.7}, {"branch": 2, "at": "q = (1/5, 1/3, 0)", "equivalent_wavevectors": 4, "frequency_cm-1": 24, "speed_km_per_s": 3.0, "lifetime_ps": 18, "percent_of_heat": 2.2}], "heat_capacity_weighted_anharmonic_linewidth_percent_of_frequency": 5.7, "that_linewidth_without_four_phonon_scattering_percent": 3.2, "cubic_forces_at_classical_thermal_displacements_percent_of_harmonic": 29, "four_phonon_percent_of_heat_carrying_phonons_scattering": 16, "tunnelling_percent_of_conductivity": 20}, "structure": {"cell": {"a": 14.197, "b": 17.255, "c": 5.632}, "sites": [["Sr", "16b", 0.0023, 0.1688, 0], ["Ca", "8a", 0, 0, 0.4885], ["P", "16b", 0.0799, 0.4991, 0.4914], ["P", "16b", 0.0958, 0.1724, 0.5006]], "relaxed_in": "r²SCAN+rVV10", "starting_structure": "a calculated one, made by putting other elements into a structure from the Materials Project or the Crystallography Open Database and relaxing it with the learned potential PET-OMat"}, "ground_state": {"method": "r²SCAN+rVV10", "program": "dft", "energy_above_hull_meV_per_atom": 14, "magnetic_order": "none"}, "notes_on_the_results": {"notes": ["The conductivity would be 21% higher without four-phonon scattering, and 2% higher in the relaxation-time approximation.", "Our own correction for the longest sound waves, which phono3py's mesh samples poorly, gives 13% of the conductivity.", "The grains' walls are taken to scatter every phonon. The conductivity in grains includes 0.23 W/(m K) of tunnelling, which was calculated again with the walls' scattering added to the modes' widths. The values by axis within one grain include tunnelling.", "Tunnelling isn't calculated again for the mean values without four-phonon scattering and with one isotope of each element, but is held at 0.23 W/(m K).", "By the fitted force constants, the lowest optical mode at Γ is 79 cm⁻¹, moving the atoms mostly along c, with 73% of its kinetic energy on Sr and 24% on P (14% on P2); and the lowest mode of the waves that double the cell, at the zone-boundary point q = (0, 1, 0), is 54 cm⁻¹, with 53% of its kinetic energy on Sr, 35% on P (19% on P1 and 16% on P2) and 12% on Ca. A mode can be low because its atoms are heavy, so these shares needn't show which atom is held most loosely.", "At 600 K its phonons are strongly damped. Heat then also shifts their frequencies, which is left out, and can change the value by a third or more.", "A separate calculation of its harmonic spectrum, by frozen waves, found no imaginary mode at its own wavevectors.", "The remaining notes are on the crystal's structure and ground state.", "At its size, the gap in r²SCAN+rVV10 is typically 20 to 40% too narrow, by our tests, and can be under half the real one."]}, "run_times": {"this_property": ["Drawing of randomly displaced supercells: 2 s on 4 vCPUs (AMD EPYC).", "r²SCAN+rVV10 single point, 104 runs: from 8 s (56 atoms, 6 k-points) to 31 s (42 atoms, 3×3×3 k-mesh) on 16 vCPUs, summing to 23 min.", "r²SCAN DFPT permittivity and Born charges with their ground state (14 atoms, 81 k-points, further k-points of its own for the field's response): 29 s on 16 vCPUs (AMD EPYC).", "phono3py and FourPhonon, phonon Boltzmann transport with three-phonon scattering and randomly sampled four-phonon processes, after a fit of force constants to given forces (14 atoms, 660 three-phonon q-points): 5.3 min on 16 vCPUs (AMD EPYC).", "Together these used 7.8 vCPU-hours."]}}